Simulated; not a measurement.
{"formula": "RbNa2Ge17", "space_group": "Fd-3m", "property": "orbital make-up of the electronic states", "method": {"name": "r²SCAN, with Löwdin's projections of the states", "program": "our DFT code", "known_error": "In our tests on 61 crystals, our DFT code and VASP agreed within 0.05 eV on a centre and 1 point on a share nine times in ten, but another choice of orbitals often changes a share by 10 to 60% of itself, and typically moves a centre by 0.1 eV, or by 0.3 for an early metal's d and 0.7 for a metal's p."}, "notes": ["Our DFT code projects the states on free atoms' orbitals, made orthogonal by Löwdin's method, and our own script averages over energy, so counts and shares are approximate.", "A shell's centre is the mean energy of the middle 80% of its filled states, over all its element's atoms, and its marks are the means around their 10% and 90% points. Its count includes its share of the bonds, so a formally empty shell has one too.", "Energies are from the Fermi level, and states are counted down to −17 eV. A shell may have gaps between its marks, so its centre is a mean and needn't be a level. Weight in a distant band can pull a mark far out, and the centre too.", "Densities of states are of both spins, and are converged to about 5%, except beside narrow peaks and in dips. Those at the Fermi level are averaged over about 0.1 eV, so beside a steep edge they take in its tail.", "The empty d shell of Rb isn't projected on, though those of Ca, Sr and Ba are. So the other atoms' figures take in part of that weight, and can read up to about a fifth higher than they would beside one of those three.", "The rest of the states lies in shells that aren't named, such as most elements' outer s, or in no orbital, as between the atoms. Most metals' empty p shells aren't projected on, so their neighbours' counts and shares take in part of that weight.", "These states are calculated without spin–orbit coupling, which would split Rb 4p."], "structure": {"origin_choice": 2, "cell": {"a": 15.536}, "sites": [["Rb", "8a", 0.125, 0.125, 0.125], ["Na", "16d", 0.5, 0.5, 0.5], ["Ge", "8b", 0.375, 0.375, 0.375], ["Ge", "32e", 0.2825, 0.2825, 0.2825], ["Ge", "96g", 0.0676, 0.0676, 0.8703]], "relaxed_in": "r²SCAN", "starting_structure": "a measured one from the Crystallography Open Database"}, "values": {"filled_shells": {"Rb 4p": {"electrons_per_atom": 6.0, "centre_eV": -13.27, "lower_mark_eV": -13.3, "upper_mark_eV": -13.1}, "Ge 4s": {"electrons_per_atom": 1.4, "centre_eV": -9.54, "lower_mark_eV": -12.5, "upper_mark_eV": -4.3}, "Ge 4p": {"electrons_per_atom": 2.7, "centre_eV": -4.3, "lower_mark_eV": -9.7, "upper_mark_eV": -2.0}}, "states_at_the_fermi_level_per_eV_per_atom": 0.33, "mean_states_per_eV_per_atom_in_ranges_from_the_fermi_level": {"−1.5 to 0 eV": 0.1, "−0.3 to 0 eV": 0.29, "0 to 0.3 eV": 0.33, "0 to 1.5 eV": 0.43}, "shares_at_the_fermi_level_percent": {"Ge 4p": 59, "Ge 4s": 28, "the rest": 14}, "states_at_the_fermi_level_per_eV_per_atom_of_its_element": {"Ge 4s": 0.11, "Ge 4p": 0.23}}, "ground_state": {"method": "r²SCAN", "program": "our DFT code", "energy_above_hull_meV_per_atom": 11, "magnetic_order": "none"}, "notes_on_the_results": {"notes": ["Within 1.5 eV of the Fermi level the density of states, per eV and atom and averaged over about 0.1 eV, is highest (0.61) at +1.35 eV. Unaveraged, it is under 0.002, as in a gap or a very light band, from about −1.78 to −1.28 eV.", "The remaining notes are on the crystal's structure and ground state.", "The ground state's Fermi level lies about 1.3 eV above a gap of about 0.4 eV, with 6 electrons between them for every 40 atoms."]}, "run_times": {"this_property": ["Our DFT code, r²SCAN single point with density of states (40 atoms, 4×4×4 k-mesh, 8×8×8 k-mesh for the density of states): 70 s on 16 vCPUs (AMD EPYC)."]}}